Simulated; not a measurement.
{"reaction": "VO(OtBu)3 → VO(OH)(OtBu)2 + Me2C=CH2", "what": "Loss of an alkene from OtBu in tris(tert-butoxo)oxovanadium, in the gas", "ligands": {"OtBu": "tert-butoxo", "OH": "hydroxo"}, "about": "Each species is calculated as one uncharged molecule in vacuum, in its lowest form found, whatever its form in a real solid, liquid or vapour. Molecules are chosen to fill series, and some have never been made.", "series": ["Loss of an alkene from OtBu in MO(OtBu)3, in the gas"], "method": {"program": "The DFT code, in Gaussian basis sets, with all electrons and scalar relativity (X2C).", "structures": "Shapes, conformers and spins were searched with the learned potential OrbMol-v2. The lowest few of each spin were then relaxed in PBE0-D3(BJ), which also gave the harmonic vibrations. That used x2c-TZVPPall on C and H, and the energies' basis on other atoms.", "energies": "Single points on those structures, each with a search for lower electronic states, in x2c-TZVPPall (quadruple zeta from K on) with added diffuse functions, and with no counterpoise correction. Open shells are unrestricted, and so is a singlet where that lowers it. Each species has the spin that is lowest in ωB97M-V, which is the main method. ωB97M(2) is a double hybrid.", "CCSD(T)": "On restricted Hartree–Fock orbitals, in x2c-TZVPPall, plus MP2's change on going to x2c-QZVPPall with added diffuse functions. Hf to Hg instead have cc-pwCVTZ-PP and cc-pwCVQZ-PP, with core potentials. The valence is correlated, with any shells just under it, and the rest is frozen. It isn't extrapolated to a complete basis.", "thermal_terms": "An ideal gas at 1 bar, of rigid rotors with PBE0-D3(BJ)'s unscaled harmonic vibrations. The entropy of modes under about 100 cm⁻¹ is damped by Grimme's formula. Only one conformer counts, so entropies and free energies of floppy molecules are rough. All the methods share these terms, and the spin–orbit shift.", "charges_and_bond_orders": "Intrinsic charges and spin populations come from the DFT code's own form of intrinsic atomic orbitals, and bond orders are Wiberg–Mayer indices in similar orbitals.", "spin_orbit_coupling": "Only degenerate radicals' first-order lowering is counted, from their PBE0 orbitals, or for a free atom from the DFT code's built-in PBE atom."}, "check_against_measurements": "This kind of step is unchecked, as the check had no such case. On 16 measured enthalpies of reductive elimination (of H2, CH4, SiH4 or a halogen, mostly from groups 13 and 14), ωB97M-V is off by a mean of 11 kJ/mol (3.7%), and passes the marks that were set beforehand.", "check_of_the_search": "Of 139 random reactions that were searched again, with 2.5 times the effort and other random starts, 0 of 263 species and 2 of 32 saddles came out over 4 kJ/mol lower. The largest fall in a barrier was 41 kJ/mol (13%). The reaction enthalpies moved by a mean of 0.1 kJ/mol (0.04%). That leaves out 1 whose repeat hadn't ended.", "products_less_reactants": {"enthalpy_at_298_K_kJ_per_mol": {"ωB97M-V": 77.9, "PBE0-D3(BJ)": 83.0, "r²SCAN-D4": 80.9, "ωB97M(2)": 85.1, "CCSD(T)": 83.3}, "agreement": "The 5 values agree on its sign. They span 7 kJ/mol, or 9% of ωB97M-V's.", "its_parts_kJ_per_mol": {"ωB97M-V electronic energy": 87.8, "spin–orbit shift": 0.0, "PBE0-D3(BJ) zero-point energy": -11.9, "heating to 298 K": 1.9}, "PBE0-D3(BJ)_entropy_at_298_K_J_per_mol_K": 200, "ωB97M-V_Gibbs_energy_at_1_bar_kJ_per_mol": {"298 K": 18, "500 K": -25, "700 K": -67}, "D3(BJ)_dispersion's_part_of_PBE0's_value_kJ_per_mol": 19.6}, "barrier": {"path": "One step, in the reactant's spin, in which a hydrogen moves from the alkyl group's second carbon to the ligand's donor atom, whose bond to that group breaks. No other mechanism was searched, and one may be faster.", "search": "It's the lowest found in 48 tries with the learned potential OrbMol-v2, refined in PBE0-D3(BJ). Only the potential's own saddle, which lies close by, was followed downhill to both sides.", "check_against_measurements": "This kind of step is unchecked, as the check had no such case. A check on 9 measured activation energies (of β-hydride elimination from alkyls of B, Al and Ga, and of the decay of SiH4, Si2H6 and GeH4) missed its marks, as only 5 gave a saddle in PBE0. With ωB97M-V added for such saddles, 9 of the same cases give one, and ωB97M-V is off by a mean of 10 kJ/mol (6.3%), and most on Si2H6, whose saddle lies under its products. Its changes between like molecules are 83% off, and too few are clear for a verdict.", "from_the_separate_reactants_to_the_saddle_without_tunnelling": {"enthalpy_at_298_K_kJ_per_mol": {"ωB97M-V": 217.7, "PBE0-D3(BJ)": 216.5, "r²SCAN-D4": 201.9, "ωB97M(2)": 223.0, "CCSD(T)": 228.9}, "agreement": "The 5 values agree on its sign. They span 27 kJ/mol, or 12% of ωB97M-V's.", "its_parts_kJ_per_mol": {"ωB97M-V electronic energy": 235.2, "spin–orbit shift": 0.0, "PBE0-D3(BJ) zero-point energy": -18.5, "heating to 298 K": 1.0}, "PBE0-D3(BJ)_entropy_at_298_K_J_per_mol_K": 20, "ωB97M-V_Gibbs_energy_at_1_bar_kJ_per_mol": {"298 K": 212, "500 K": 208, "700 K": 204}, "D3(BJ)_dispersion's_part_of_PBE0's_value_kJ_per_mol": -4.5}, "saddle_in_PBE0-D3(BJ)": {"imaginary_wavenumber_cm⁻¹": 640, "breaking": [{"bond": "C–H", "length_Å": 1.167, "order": 0.64}, {"bond": "O–C", "length_Å": 2.542, "order": 0.07}], "forming": [{"bond": "O–H", "length_Å": 1.642, "order": 0.13}], "moving_hydrogen's_intrinsic_charge_e": 0.32, "centre's_intrinsic_charge_e": 1.45, "atoms_Å": "V 0.000 0.000 0.000; O 0.597 0.059 -1.479; C 1.217 -3.616 1.611; C 1.018 -2.737 0.384; C -0.145 -3.257 -0.451; C 2.287 -2.689 -0.456; O 0.722 -1.434 0.862; H 0.310 -3.624 2.218; H 1.455 -4.642 1.323; H 2.036 -3.233 2.225; H 0.032 -4.289 -0.761; H -1.069 -3.217 0.126; H -0.270 -2.647 -1.348; H 2.155 -1.991 -1.284; H 3.135 -2.366 0.153; H 2.523 -3.674 -0.864; C 2.911 0.072 2.377; C 2.988 1.259 1.540; C 2.613 2.542 2.025; C 3.441 1.109 0.150; O 0.534 1.295 0.876; H 3.806 -0.540 2.236; H 2.739 0.285 3.428; H 2.082 -0.550 1.967; H 2.605 2.670 3.102; H 1.522 2.349 1.659; H 2.978 3.392 1.455; H 4.531 1.254 0.168; H 3.232 0.119 -0.248; H 3.009 1.872 -0.495; C -2.679 1.575 -1.500; C -2.790 0.141 -1.001; C -2.636 -0.838 -2.156; C -4.115 -0.076 -0.285; O -1.772 -0.088 -0.044; H -3.481 1.805 -2.204; H -2.740 2.270 -0.661; H -1.721 1.722 -2.004; H -3.408 -0.669 -2.910; H -2.725 -1.864 -1.796; H -1.658 -0.713 -2.623; H -4.955 0.083 -0.965; H -4.208 0.617 0.553; H -4.170 -1.094 0.103"}}, "rates": {"method": "Transition-state theory for this one path, with no tunnelling or recrossing. It's capped where the step or its reverse would outrun the collisions of hard spheres 5 Å across. It's the forward rate alone, in the high-pressure limit, so a small molecule at a reactor's pressure can be far slower, and a surface far faster. The rates aren't checked against measurements, and an error of 10 kJ/mol changes one 8-fold at 300 °C. The methods share their entropies, whose error can be tenfold too, and isn't in the spread.", "200 °C": {"log10_of_the_rate_per_s": {"ωB97M-V": -10.0, "PBE0-D3(BJ)": -9.9, "r²SCAN-D4": -8.3, "ωB97M(2)": -10.6, "CCSD(T)": -11.3}, "spread_across_methods_in_powers_of_ten": 3.0, "in_ωB97M-V": {"set_by": "the saddle", "ΔH_kJ_per_mol": 218, "log10_of_the_prefactor_of_exp(−ΔH/RT)_per_s": 14.1}}, "300 °C": {"log10_of_the_rate_per_s": {"ωB97M-V": -5.7, "PBE0-D3(BJ)": -5.6, "r²SCAN-D4": -4.3, "ωB97M(2)": -6.2, "CCSD(T)": -6.8}, "spread_across_methods_in_powers_of_ten": 2.5, "in_ωB97M-V": {"set_by": "the saddle", "ΔH_kJ_per_mol": 218, "log10_of_the_prefactor_of_exp(−ΔH/RT)_per_s": 14.1}}, "400 °C": {"log10_of_the_rate_per_s": {"ωB97M-V": -2.7, "PBE0-D3(BJ)": -2.6, "r²SCAN-D4": -1.5, "ωB97M(2)": -3.2, "CCSD(T)": -3.6}, "spread_across_methods_in_powers_of_ten": 2.1, "in_ωB97M-V": {"set_by": "the saddle", "ΔH_kJ_per_mol": 218, "log10_of_the_prefactor_of_exp(−ΔH/RT)_per_s": 14.2}}}, "species": [{"species": "VO(OtBu)3", "name": "tris(tert-butoxo)oxovanadium", "formula": "C12H27O4V", "spin": "singlet", "starts_relaxed": {"by the learned potential": 48, "by DFT, until clearly higher": 2}, "in_PBE0-D3(BJ)": {"bonds_to_the_centre": [{"ligand": "O", "count": 1, "distances_Å": {"V–O": 1.57}, "bond_order": 1.97, "relaxed_force_constant_N_per_m": 836, "ligand's_intrinsic_charge_e": -0.55}, {"ligand": "OtBu", "count": 3, "distances_Å": {"V–O": 1.752}, "bond_order": 0.95, "relaxed_force_constant_N_per_m": 401, "ligand's_intrinsic_charge_e": -0.31}], "angles_degrees": {"O–V–O": [109, 110]}, "centre's_charge_e": {"intrinsic": 1.49, "Bader": 2.28}, "dipole_moment_D": 0.42, "highest_filled_level_eV": -7.64, "orbital_gap_eV": 6.15, "zero_point_energy_kJ_per_mol": 1002.6, "entropy_at_298_K_J_per_mol_K": 638, "strongest_harmonic_infrared_bands_[cm⁻¹,km/mol]": [[648, 150], [1011, 1321], [1204, 458], [3053, 151], [3139, 319]], "atoms_Å": "V 0.000 0.000 0.000; O 0.507 0.296 -1.456; C 0.552 -4.011 0.655; C 0.710 -2.853 -0.316; C -0.109 -3.084 -1.576; C 2.175 -2.624 -0.655; O 0.206 -1.702 0.357; H -0.499 -4.142 0.918; H 0.918 -4.937 0.209; H 1.115 -3.817 1.569; H 0.230 -3.984 -2.092; H -1.164 -3.207 -1.324; H -0.008 -2.237 -2.257; H 2.280 -1.777 -1.334; H 2.745 -2.419 0.253; H 2.598 -3.507 -1.137; C 2.264 2.299 2.530; C 1.988 1.894 1.091; C 1.543 3.090 0.265; C 3.207 1.228 0.471; O 0.923 0.949 1.147; H 3.075 3.028 2.573; H 1.372 2.743 2.975; H 2.547 1.427 3.121; H 0.645 3.535 0.698; H 1.325 2.785 -0.759; H 2.327 3.850 0.239; H 4.052 1.918 0.453; H 3.491 0.348 1.050; H 2.991 0.919 -0.553; C -2.269 2.317 -1.229; C -2.702 0.947 -0.732; C -2.902 -0.014 -1.893; C -3.963 1.050 0.111; O -1.694 0.426 0.129; H -3.043 2.757 -1.861; H -2.091 2.986 -0.385; H -1.351 2.237 -1.813; H -3.700 0.339 -2.549; H -3.173 -1.004 -1.521; H -1.986 -0.098 -2.478; H -4.790 1.443 -0.483; H -3.797 1.714 0.961; H -4.244 0.067 0.492"}}, {"species": "VO(OH)(OtBu)2", "name": "bis(tert-butoxo)(hydroxo)oxovanadium", "formula": "C8H19O4V", "spin": "singlet", "starts_relaxed": {"by the learned potential": 40, "by DFT, until clearly higher": 2}, "in_PBE0-D3(BJ)": {"bonds_to_the_centre": [{"ligand": "O", "count": 1, "distances_Å": {"V–O": 1.566}, "bond_order": 2.0, "relaxed_force_constant_N_per_m": 854, "ligand's_intrinsic_charge_e": -0.53}, {"ligand": "OH", "count": 1, "distances_Å": {"V–O": 1.779}, "bond_order": 0.91, "relaxed_force_constant_N_per_m": 386, "ligand's_intrinsic_charge_e": -0.38}, {"ligand": "OtBu", "count": 2, "distances_Å": {"V–O": 1.745}, "bond_order": 0.97, "relaxed_force_constant_N_per_m": 413, "ligand's_intrinsic_charge_e": -0.3}], "angles_degrees": {"O–V–O": [109, 110]}, "centre's_charge_e": {"intrinsic": 1.5, "Bader": 2.29}, "dipole_moment_D": 1.35, "highest_filled_level_eV": -7.93, "orbital_gap_eV": 6.22, "zero_point_energy_kJ_per_mol": 707.4, "entropy_at_298_K_J_per_mol_K": 548, "strongest_harmonic_infrared_bands_[cm⁻¹,km/mol]": [[674, 187], [1012, 739], [1202, 236], [3140, 200], [3916, 164]], "atoms_Å": "V 0.000 0.000 0.000; O -0.495 0.548 -1.381; O 1.625 -0.697 -0.197; H 2.034 -0.684 -1.064; C -3.382 -0.799 -0.016; C -2.298 -1.857 0.122; C -2.025 -2.536 -1.210; C -2.663 -2.876 1.190; O -1.099 -1.227 0.574; H -3.098 -0.060 -0.766; H -4.324 -1.258 -0.322; H -3.538 -0.291 0.937; H -1.741 -1.799 -1.962; H -1.217 -3.262 -1.105; H -2.916 -3.059 -1.560; H -3.578 -3.404 0.915; H -1.861 -3.605 1.306; H -2.821 -2.380 2.148; C -1.708 2.893 0.894; C -0.231 2.695 1.195; C 0.106 3.162 2.602; C 0.635 3.400 0.164; O 0.057 1.298 1.165; H -1.970 3.951 0.950; H -1.944 2.533 -0.109; H -2.318 2.347 1.616; H 1.159 2.978 2.819; H -0.091 4.230 2.706; H -0.497 2.623 3.334; H 1.691 3.216 0.369; H 0.460 4.477 0.193; H 0.403 3.040 -0.839"}}, {"species": "Me2C=CH2", "name": "isobutene", "formula": "C4H8", "smiles": "C=C(C)C", "spin": "singlet"}], "run_times": ["search over shapes, conformers and spins, with the learned potential OrbMol-v2, 3 runs (12 to 44 atoms): 18 to 609 s each on 4 vCPUs (AMD EPYC, Intel Xeon).", "PBE0-D3(BJ) relaxations and vibrations, in the DFT code, 2 runs (32 to 44 atoms): 437 to 1,184 s each on 16 vCPUs (AMD EPYC).", "single points in four functionals, with PBE0's charges and bond orders, in the DFT code, 3 runs (32 to 44 atoms): 201 to 452 s each on 16 vCPUs (AMD EPYC).", "PBE0-D3(BJ) relaxations and vibrations, in the DFT code (12 atoms): 16 s on 4 vCPUs (AMD EPYC).", "single points in four functionals, with PBE0's charges and bond orders, in the DFT code (12 atoms): 53 s on 4 vCPUs (AMD EPYC).", "CCSD(T) in a triple-zeta basis, and MP2 in a quadruple-zeta one, in the DFT code, 3 runs (32 to 44 atoms): 64 to 261 s each on one H200.", "CCSD(T) in a triple-zeta basis, and MP2 in a quadruple-zeta one, in the DFT code (12 atoms): 16 s on 8 vCPUs (AMD EPYC).", "search for the saddle point, with the learned potential OrbMol-v2 (44 atoms): 2,386 s on 4 vCPUs (AMD EPYC).", "PBE0-D3(BJ) saddle search and vibrations, in the DFT code (44 atoms): 3,268 s on 16 vCPUs (AMD EPYC)."]}